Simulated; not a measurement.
{"formula": "RbLiHgS2", "space_group": "I-4m2", "property": "orbital make-up of the electronic states", "method": {"name": "r²SCAN+rVV10, with Löwdin's projections of the states", "program": "our DFT code", "known_error": "In our tests on 61 crystals, our DFT code and VASP agreed within 0.05 eV on a centre and 1 point on a share nine times in ten, but another choice of orbitals often changes a share by 10 to 60% of itself, and typically moves a centre by 0.1 eV, or by 0.3 for an early metal's d and 0.7 for a metal's p."}, "notes": ["Our DFT code projects the states on free atoms' orbitals, made orthogonal by Löwdin's method, and our own script averages over energy, so counts and shares are approximate.", "A shell's centre is the mean energy of the middle 80% of its filled states, over all its element's atoms, and its marks are the means around their 10% and 90% points. Its count includes its share of the bonds, so a formally empty shell has one too.", "Energies are from the valence-band top, and states are counted down to −17 eV. A shell may have gaps between its marks, so its centre is a mean and needn't be a level. Weight in a distant band can pull a mark far out, and the centre too.", "The shares of the highest filled and the lowest empty state are means over any states that are degenerate with them. Those within 0.3 eV can differ, since a flatter band nearby can outweigh that state.", "These states are calculated without spin–orbit coupling, which would split Hg 5d and Rb 4p.", "The remaining notes are on the crystal's structure and ground state.", "The gap in r²SCAN+rVV10 is typically 20 to 30% too narrow, by our tests."], "caution": "Some of these results are doubtful; see the notes after them.", "structure": {"cell": {"a": 4.17, "c": 13.675}, "sites": [["Rb", "2a", 0, 0, 0], ["Li", "2c", 0, 0.5, 0.25], ["Hg", "2d", 0, 0.5, 0.75], ["S", "4e", 0, 0, 0.359]], "relaxed_in": "r²SCAN+rVV10", "starting_structure": "a calculated one, made by putting other elements into a structure from the Materials Project or the Crystallography Open Database and relaxing it with the learned potential PET-OMat"}, "values": {"filled_shells": {"Rb 4p": {"electrons_per_atom": 6.0, "centre_eV": -10.53, "lower_mark_eV": -10.6, "upper_mark_eV": -10.4}, "Hg 5d": {"electrons_per_atom": 9.9, "centre_eV": -6.47, "lower_mark_eV": -6.8, "upper_mark_eV": -5.0}, "S 3p": {"electrons_per_atom": 5.2, "centre_eV": -1.76, "lower_mark_eV": -4.9, "upper_mark_eV": -0.5}}, "shares_within_0.3_eV_of_the_valence_band_top_percent": {"S 3p": 90, "Hg 5d": 8, "the rest": 2}, "shares_within_0.3_eV_of_the_conduction_band_bottom_percent": {"S 3p": 28, "Hg 5d": 1, "the rest": 72}, "shares_of_the_highest_filled_state_percent": {"S 3p": 91, "Hg 5d": 8, "the rest": 1}, "shares_of_the_lowest_empty_state_percent": {"S 3p": 22, "Hg 5d": 1, "the rest": 78}}, "ground_state": {"method": "r²SCAN+rVV10", "program": "our DFT code", "energy_above_hull_meV_per_atom": 0, "magnetic_order": "none"}, "notes_on_the_results": {"notes": ["The highest energy at which Rb 4p holds most of the states is −10.38 eV, and the next band begins 3.50 eV above that.", "The rest of the states lies in shells that aren't named, such as most elements' outer s, or in no orbital, as between the atoms. At the conduction-band bottom it is so large that the named shells are a poor description. Most metals' empty p shells aren't projected on, so their neighbours' counts and shares take in part of that weight."]}, "run_times": {"this_property": ["Our DFT code, r²SCAN+rVV10 single point with density of states (5 atoms, 7×7×7 k-mesh, 14×14×14 k-mesh for the density of states): 11 s on 16 vCPUs (AMD EPYC)."]}}